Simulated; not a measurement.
{"formula": "Zr2Ti4In3N3", "space_group": "C2/c", "property": "electric field gradients and quadrupole couplings", "method": {"name": "r²SCAN", "program": "dft", "known_error": "In our tests on 74 crystals, 83 quadrupole couplings of various elements lay typically 10% from the measured ones, and within 25% four times in five, though small ones can be far off."}, "notes": ["The gradients are for atoms at rest. Vzz is the tensor's principal value of largest size. A coupling is the size of eQVzz/h, for the isotope's tabulated quadrupole moment Q (Stone, IAEA, INDC(NDS)-0833, 2021). A site's number counts its element's sites in the structure's order.", "Spin–orbit coupling is left out, which can move the gradients at and beside In. In our tests it moved some heavy elements' by next to nothing, and Bi's in Bi₂Se₃ by over half."], "caution": "Some of these results are doubtful; see the notes after them.", "structure": {"cell": {"a": 9.459, "b": 5.46, "c": 14.585, "beta": 102.52}, "sites": [["Zr", "8f", 0.0511, 0.082, 0.9093], ["Ti", "8f", 0.1091, 0.4135, 0.0764], ["Ti", "8f", 0.2259, 0.4188, 0.4236], ["In", "4e", 0, 0.5489, 0.25], ["In", "8f", 0.1844, 0.1009, 0.2512], ["N", "4c", 0.25, 0.25, 0], ["N", "8f", 0.0858, 0.2569, 0.5]], "relaxed_in": "r²SCAN", "starting_structure": "a calculated one from the Open Quantum Materials Database"}, "values": {"sites": {"Zr": {"Vzz_1e21_V_per_m2": 3.7, "asymmetry": 0.27, "isotope": "91Zr", "quadrupole_coupling_size_MHz": 15.8, "highest_NQR_line_MHz": 4.66}, "Ti1": {"Vzz_1e21_V_per_m2": 1.69, "asymmetry": 0.39, "isotope": "49Ti", "quadrupole_coupling_size_MHz": 10.1, "highest_NQR_line_MHz": 2.13}, "Ti2": {"Vzz_1e21_V_per_m2": 1.76, "asymmetry": 0.37, "isotope": "49Ti", "quadrupole_coupling_size_MHz": 10.5, "highest_NQR_line_MHz": 2.23}, "In1": {"Vzz_1e21_V_per_m2": -21.5, "asymmetry": 0.23, "Vzz_axis": "at 89° to its shortest bond (to In)", "isotope": "115In", "quadrupole_coupling_size_MHz": 402, "highest_NQR_line_MHz": 66.6}, "In2": {"Vzz_1e21_V_per_m2": -21.8, "asymmetry": 0.24, "Vzz_axis": "at 89° to its shortest bond (to In)", "isotope": "115In", "quadrupole_coupling_size_MHz": 407, "highest_NQR_line_MHz": 67.6}, "N1": {"Vzz_1e21_V_per_m2": -0.25, "asymmetry": 0.57, "isotope": "14N", "quadrupole_coupling_size_MHz": 0.125, "highest_NQR_line_MHz": 0.112}, "N2": {"Vzz_1e21_V_per_m2": -0.17, "asymmetry": 0.37, "isotope": "14N", "quadrupole_coupling_size_MHz": 0.082, "highest_NQR_line_MHz": 0.069}}}, "ground_state": {"method": "r²SCAN", "program": "dft", "energy_above_hull_meV_per_atom": 17, "magnetic_order": "none"}, "notes_on_the_results": {"notes": ["By Löwdin's projections, In1's p orbital along the axis of Vzz holds 1.07 electrons, and the two across it 0.67 each on average; In2's p orbital along the axis of Vzz holds 1.07 electrons, and the two across it 0.67 each on average. These counts move charge from anions to cations, so they compare only between sites with like neighbours, and to about 0.03 electron. In our tests such counts followed large changes of a gradient, but not always those of about 10%.", "At Zr, Ti1, Ti2, N1 and N2, a coarser mesh of k-points may change the gradient by up to a quarter, or by 0.04 × 10²¹ V/m² where it is small."]}, "run_times": {"this_property": ["r²SCAN single point with electric field gradients, 2 runs (24 atoms): 35 s (243 k-points) and 2.0 min (576 k-points) on 16 vCPUs (Intel Xeon).", "r²SCAN single point (24 atoms, 243 k-points): 60 s on 16 vCPUs (Intel Xeon).", "Together these used 58 vCPU-minutes."]}}